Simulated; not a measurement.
{"formula": "NdIr2Si2", "space_group": "I4/mmm", "property": "relaxed structure and formation energy", "method": {"name": "r²SCAN", "program": "our DFT code", "known_error": "On compounds of trivalent lanthanides with 4f in the core in our tests, it missed measured volumes by 1.5% and five formation enthalpies by 0.1 eV per atom on average. Its competing phases and elements may have used one too. Put on one zero, their energies agreed within 0.13 meV per atom in nine of ten, but about one magnetic run in fifty ended in another state."}, "notes": ["A learned potential took the relaxation's first steps, and DFT finished it. No distortion of lower symmetry was looked for, except any that an order of spins or orbitals brings, so the crystal may be unstable against one.", "The values with spin–orbit coupling rest on a further run, with no atom moved. All the others leave it out. In our tests on six compounds, our DFT code and VASP differed by 0.01 eV per atom on average in the coupling's effect on the formation energy. The coupling's change in the states at the Fermi level is from a coarse mesh of k-points, which in our tests left it up to 0.06 per eV per atom off.", "The hull is built from a list of measured and predicted phases of these elements, in the same method. Most of those were relaxed by a learned potential and then loosely by DFT, which in a few left the potential's cell as it was.", "The states at the Fermi level are averaged over about 0.1 eV.", "The formation energy is relative to double hcp Nd, fcc Ir and diamond Si.", "The relaxed crystal is itself among the listed phases, one from the Materials Project.", "Nd is calculated as trivalent, with its 4f electrons held in the core, so their moment and levels are left out. Its PAW file is pslibrary's, regenerated with an added f projector that was set by agreement with VASP.", "Holding 4f in the core leaves false steps in formation energy from one lanthanide to the next. The energy above the hull mostly cancels these steps. A frozen 4f shell overstates the lanthanides' contraction. In our r²SCAN tests against measured cells, insulators' volumes were typically 2% too large with Pr or Nd and 1 to 2% too small with Dy to Tm, against 0.5% too large with Y, La or Lu.", "Its values with spin–orbit coupling are our DFT code's without it, plus the changes that VASP finds in r²SCAN, since our DFT code can't add it with our PAW files that hold 4f electrons in the core."], "structure": {"cell": {"a": 4.099, "c": 10.158}, "sites": [["Nd", "2a", 0, 0, 0], ["Ir", "4d", 0, 0.5, 0.25], ["Si", "4e", 0, 0, 0.3742]], "relaxed_in": "r²SCAN", "before_relaxation": {"source": "a calculated one from the Materials Project", "space_group": "I4/mmm", "cell": {"a": 4.105, "c": 10.144}, "sites": [["Nd", "2a", 0, 0, 0], ["Ir", "4d", 0, 0.5, 0.25], ["Si", "4e", 0, 0, 0.3749]]}}, "values": {"formation_energy_eV_per_atom": -1.144, "energy_above_hull_meV_per_atom": 0, "band_gap_eV": 0.0, "states_at_fermi_level_per_eV_per_atom": 0.39, "unenhanced_sommerfeld_coefficient_mJ_per_K2_per_mol_of_atoms": 0.92, "density_g_per_cm3": 11.38, "volume_Å3_per_atom": 17.07, "magnetic_order_without_4f_moments": "none", "formation_energy_with_spin_orbit_eV_per_atom": -1.129, "band_gap_with_spin_orbit_eV": 0.0, "states_at_fermi_level_with_spin_orbit_per_eV_per_atom": 0.4, "dimensions_of_bonding": 3, "is_polar": false, "nearest_neighbours_Å": {"Ir–Si": 2.41, "Nd–Si": 3.17}, "neighbours": {"Nd": "8 Si at 3.17 Å and 8 Ir at 3.26 Å [2 more Si at 3.80 Å]", "Ir": "4 Si at 2.41 Å, 4 Ir at 2.90 Å and 4 Nd at 3.26 Å", "Si": "4 Ir at 2.41 Å, 1 Si at 2.56 Å and 4 Nd at 3.17 Å [1 more Nd at 3.80 Å]"}, "lowest_mixture_of_other_formulas": [{"formula": "NdIr3Si2", "space_group": "Imma", "share_of_atoms": 0.436, "formation_energy_eV_per_atom": -1.029, "structure_is_from": "the Materials Project"}, {"formula": "Nd2Ir3Si5", "space_group": "Ibam", "share_of_atoms": 0.364, "formation_energy_eV_per_atom": -1.031, "structure_is_by_analogy": true}, {"formula": "Nd3Ir4Si4", "space_group": "Immm", "share_of_atoms": 0.2, "formation_energy_eV_per_atom": -1.086, "structure_is_from": "OQMD"}], "energy_above_that_mixture_meV_per_atom": -103}, "measured": ["The measured Néel temperature of its Nd atoms is 33 K (quoted by Vališka et al., arXiv:1205.6667, 2012). The calculation holds the 4f electrons of Nd in the core, and so leaves out their moments.", "The measured direction of the moments is along c, by neutron diffraction (quoted by Kliemt et al., arXiv:1807.03657, 2018). The calculation holds the 4f electrons of Nd in the core, and so leaves out their moments."], "notes_on_the_results": {"notes": ["Learned potentials relaxed some other structures of this formula and put them higher, and DFT didn't calculate them, so one may still be lower. Of those with another symmetry than this one, the nearest is in space group P4/nmm, and is estimated to lie about 25 meV per atom higher.", "No lower state came from starting with parallel or opposed spins."]}, "run_times": {"relaxation_and_ground_state": ["The learned potential PET-OMat, first guess at the structure, which DFT may not use (5 atoms): 14 s on 4 vCPUs (AMD EPYC).", "Our DFT code, r²SCAN single point, 10 runs: from 5 s (5 atoms, 576 k-points, light settings) to 16 s (10 atoms, 196 k-points, spin-polarised, light settings) on 4 vCPUs (AMD EPYC), summing to 83 s.", "Our DFT code, r²SCAN single point (10 atoms, 288 k-points, spin-polarised, light settings): 13 s on 16 vCPUs (AMD EPYC).", "Our DFT code, r²SCAN relaxation, 2 runs (5 atoms): 11 s (512 k-points, 6 steps) and 15 s (1,125 k-points, 4 steps) on 4 vCPUs (AMD EPYC).", "Our DFT code, r²SCAN single point with band energies (5 atoms, 512 k-points, bands at 284 k-points): 13 s on 4 vCPUs (AMD EPYC)."]}}